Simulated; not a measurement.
{"formula": "Rb6TiF12", "space_group": "R-3", "property": "relaxed structure and formation energy", "method": {"name": "r²SCAN", "program": "dft", "known_error": "On oxides and halides in our tests, it missed measured formation enthalpies by 0.07 eV per atom and volumes by 1% on average. Its competing phases and elements may have used any of our builds. Put on one zero, their energies agreed within 0.13 meV per atom in nine of ten, but about one magnetic run in fifty ended in another state."}, "notes": ["The hull is built from a list of measured and predicted phases of these elements, in the same method. Most of those were relaxed by a learned potential and then loosely by DFT, which in a few left the potential's cell as it was.", "In our tests the cohesive energies of 22 transition metals missed by 0.4 eV per atom on average, and a compound carries its elements' errors in proportion.", "The states at the Fermi level are averaged over about 0.1 eV.", "A label such as F1 counts that element's sites, in the structure's order.", "The formation energy is relative to bcc Rb, ω-Ti (lower in r²SCAN than its usual form) and F₂ molecules.", "Our list of phases has no other structure of this formula, so none was compared.", "r²SCAN can give a metal moments that are too large, or that the real one lacks, and can choose the wrong order."], "caution": "Some of these results are doubtful; see the notes after them.", "values": {"formation_energy_eV_per_atom": -2.849, "energy_above_hull_meV_per_atom": 75, "cohesive_energy_eV_per_atom": 3.89, "band_gap_eV": 0.0, "states_at_fermi_level_per_eV_per_atom": 0.73, "unenhanced_sommerfeld_coefficient_mJ_per_K2_per_mol_of_atoms": 1.73, "density_g_per_cm3": 3.2, "volume_Å3_per_atom": 21.53, "magnetic_order": "ferromagnetic", "kind_of_order_is_decided_in_this_method": false, "net_moment_μB_per_formula_unit": 2.0, "dimensions_of_bonding": 3, "is_polar": false, "nearest_neighbours_Å": {"Ti–F": 1.88, "F–F": 2.36, "Rb–F": 2.71}, "neighbours": {"Rb": "7 F at 2.71 to 3.05 Å", "Ti": "6 F at 1.88 Å [TiF₆ octahedron]", "F1": "1 Ti at 1.88 Å and 3 Rb (1 at 2.91, 1 at 2.93 and 1 at 3.05 Å)", "F2": "1 F at 2.36 Å and 4 Rb (1 at 2.71, 2 at 2.74 and 1 at 2.78 Å)"}, "lowest_mixture_of_other_formulas": [{"formula": "Rb2TiF6", "space_group": "P-3m1", "share_of_atoms": 0.474, "formation_energy_eV_per_atom": -3.539, "structure_is_by_analogy": true}, {"formula": "RbF2", "space_group": "I4/mmm", "share_of_atoms": 0.316, "formation_energy_eV_per_atom": -2.038, "structure_is_from": "Alexandria"}, {"formula": "RbF", "space_group": "Fm-3m", "share_of_atoms": 0.21, "formation_energy_eV_per_atom": -2.87, "structure_is_from": "the Materials Project"}], "energy_above_that_mixture_meV_per_atom": 75}, "structure": {"cell": {"a": 11.441, "c": 10.827}, "sites": [["Rb", "18f", 0.0679, 0.4808, 0.3221], ["Ti", "3a", 0, 0, 0], ["F", "18f", 0.0388, 0.1509, 0.902], ["F", "18f", 0.0789, 0.2583, 0.3989]], "relaxed_in": "r²SCAN", "before_relaxation": {"source": "a calculated one from the Alexandria database", "space_group": "R-3", "cell": {"a": 11.66, "c": 10.984}, "sites": [["Rb", "18f", 0.0708, 0.4801, 0.3224], ["Ti", "3a", 0, 0, 0], ["F", "18f", 0.0449, 0.1515, 0.9023], ["F", "18f", 0.0741, 0.256, 0.3983]]}}, "notes_on_the_results": {"notes": ["DFT reaches this structure both by itself and after a learned potential has taken the relaxation's first steps. No distortion of lower symmetry was looked for, except any that an order of spins or orbitals brings, so the crystal may be unstable against one.", "The magnetic order is undecided, since the lowest states are too close to rank with confidence.", "Any gap is under 0.05 eV. Its Fermi level lies less than 0.1 eV above a gap of about 1.1 eV, with 1 electron between them for every 19 atoms, and less than 0.1 eV below a gap of about 3.4 eV, with 2 holes between them for every 19 atoms. The crystal's carriers and moments are those of holes in its anions' p bands. A functional without exact exchange spreads such holes too far, and so can a hybrid on the same symmetric structure. A real crystal would probably trap them, on single anions or in bonds between two, and not be a magnetic metal."]}, "run_times": {"relaxation_and_ground_state": ["The learned potential PET-MAD, first guess at the structure, which DFT may not use (19 atoms): 15 s on 4 vCPUs (Intel Xeon).", "r²SCAN single point, 3 runs (19 atoms): from 21 s to 42 s (both of those: 3×3×3 k-mesh, spin-polarised) on 4 vCPUs (Intel Xeon), summing to 86 s.", "r²SCAN single point, 11 runs (spin-polarised): from 9 s (19 atoms, 100 k-points, light settings) to 4.6 min (38 atoms, 5×5×5 k-mesh) on 16 vCPUs (Intel Xeon), summing to 14 min.", "r²SCAN relaxation, 2 runs (19 atoms, spin-polarised): 7 s (54 k-points, 4 steps) and 30 s (5×5×5 k-mesh, 6 steps) on 16 vCPUs.", "r²SCAN single point, 3 runs (spin-polarised, light settings): from 15 s (38 atoms, 50 k-points) to 2.9 min (19 atoms, 81 k-points) on 16 vCPUs, summing to 4.1 min.", "r²SCAN single point with band energies, 2 runs (19 atoms, 250 k-points, spin-polarised): 33 s (bands at 43 k-points) and 63 s (bands at 108 k-points) on 16 vCPUs (Intel Xeon).", "Together these used 5.5 vCPU-hours."]}}